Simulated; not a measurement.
{"series": "Wet etching by HF, with 3 further water molecules: M(OH)₂–M′ in a ten-atom cage, as on a (100) face", "what_changes": "the elements", "about": "These values are gathered from the members' own records, and the series may have further members that aren't given here. A pair of members is compared in the methods that have both. The methods disagree on it if two put it in opposite orders, each by more than any stated margin, and it's otherwise too close to tell if one is within that margin. Signs are counted likewise. A percentage is null where the mean size is within the margin. Agreement between methods doesn't show that they're right.", "quantities": [{"quantity": "the free-energy barrier at 25 °C, in kJ/mol, as the largest rise from the separate reactants, their complex or an intermediate", "methods_and_checks": ["Each cluster is a free molecule, whose name gives the bond that breaks after a dash, or as atoms 1 and 2 of its SMILES, and one step's rate isn't a film's etch rate. The functionals' values are def2-TZVPD single points by PySCF 2.15.1, in SMD water unless another continuum is named, on B3LYP-D4's structures, which a learned potential proposed, and with B3LYP-D4's vibrations. Any CCSD(T) is Psi4 1.11's DLPNO, with MP2's correction to the basis limit and ωB97M-V's solvation. The separate reactants are the cluster alone, and the etchant with its waters, each at 1 mol/L but for water, which is pure. Every method's barrier is along the path whose top is the lowest found by ωB97M-V, though it may start from a minimum beside that path, and every method's highest free energy is on that same path, which needn't be the lowest by the other methods. These calculations missed their check against measurements. ωB97M-V's barriers are 13 kJ/mol (17%) off on average for molecules in water, and order 49 of 53 clearly different pairs rightly, but its differences are about as far off as the measured ones are large. Against films' etch rates it's 27 kJ/mol (30%) off for Si, Ge and their compounds, and 44 (54%) too low for metals' oxides. It orders only 24 of 35 clear pairs of films rightly, and wrongly makes nitride faster than silica in dilute HF, and Ge slower than Si in H₂O₂."], "members": [{"member": "Si(OH)₂–Si on an edge of a ten-atom cage cut from silicon and capped with H, as on a (100) face", "note": "Associative. Its record lists a doubt.", "ωB97M-V": 57.5, "PBE0-D3(BJ)": 61.3, "r²SCAN-D4": 54.6, "LC-ωPBE-D3(BJ)": 78.9, "ωB97M-V in C-PCM": 71.0}, {"member": "Si(OH)₂–Ge on an edge of a ten-atom cage cut from silicon and capped with H, as on a (100) face, with Si elsewhere", "note": "Associative.", "ωB97M-V": 52.4, "PBE0-D3(BJ)": 53.4, "r²SCAN-D4": 47.5, "LC-ωPBE-D3(BJ)": 59.1, "ωB97M-V in C-PCM": 63.1}, {"member": "Ge(OH)₂–Si on an edge of a ten-atom cage cut from silicon and capped with H, as on a (100) face, with Si elsewhere", "note": "Associative.", "ωB97M-V": 128.7, "PBE0-D3(BJ)": 128.7, "r²SCAN-D4": 120.8, "LC-ωPBE-D3(BJ)": 149.4, "ωB97M-V in C-PCM": 133.9}, {"member": "Ge(OH)₂–Ge on an edge of a ten-atom cage cut from germanium and capped with H, as on a (100) face", "note": "Associative.", "ωB97M-V": 122.1, "PBE0-D3(BJ)": 120.9, "r²SCAN-D4": 112.2, "LC-ωPBE-D3(BJ)": 148.0, "ωB97M-V in C-PCM": 127.9}], "agreement": {"margin": 4.0, "all methods": {"on_each_member's_sign": {"agree": 4, "disagree": 0}, "on_each_pair's_order": {"agree": 5, "disagree": 0, "too_close_to_tell": 1}}, "PBE0-D3(BJ) against ωB97M-V": {"on_each_member's_sign": {"agree": 4, "disagree": 0}, "on_each_pair's_order": {"agree": 6, "disagree": 0}, "mean_difference": 0.9, "mean_absolute_difference_as_percent_of_the_mean_size": 1.7, "mean_absolute_difference_in_changes_between_members_as_percent_of_their_mean_size": 5.5}, "r²SCAN-D4 against ωB97M-V": {"on_each_member's_sign": {"agree": 4, "disagree": 0}, "on_each_pair's_order": {"agree": 6, "disagree": 0}, "mean_difference": -6.4, "mean_absolute_difference_as_percent_of_the_mean_size": 7.1, "mean_absolute_difference_in_changes_between_members_as_percent_of_their_mean_size": 8.2}, "LC-ωPBE-D3(BJ) against ωB97M-V": {"on_each_member's_sign": {"agree": 4, "disagree": 0}, "on_each_pair's_order": {"agree": 5, "disagree": 0, "too_close_to_tell": 1}, "mean_difference": 18.7, "mean_absolute_difference_as_percent_of_the_mean_size": 20.7, "mean_absolute_difference_in_changes_between_members_as_percent_of_their_mean_size": 19.9}, "ωB97M-V in C-PCM against ωB97M-V": {"on_each_member's_sign": {"agree": 4, "disagree": 0}, "on_each_pair's_order": {"agree": 6, "disagree": 0}, "mean_difference": 8.8, "mean_absolute_difference_as_percent_of_the_mean_size": 9.8, "mean_absolute_difference_in_changes_between_members_as_percent_of_their_mean_size": 10.2}}}, {"quantity": "the path's highest free energy above the separate reactants at 25 °C, in kJ/mol", "methods_and_checks": ["Each cluster is a free molecule, whose name gives the bond that breaks after a dash, or as atoms 1 and 2 of its SMILES, and one step's rate isn't a film's etch rate. The functionals' values are def2-TZVPD single points by PySCF 2.15.1, in SMD water unless another continuum is named, on B3LYP-D4's structures, which a learned potential proposed, and with B3LYP-D4's vibrations. Any CCSD(T) is Psi4 1.11's DLPNO, with MP2's correction to the basis limit and ωB97M-V's solvation. The separate reactants are the cluster alone, and the etchant with its waters, each at 1 mol/L but for water, which is pure. Every method's barrier is along the path whose top is the lowest found by ωB97M-V, though it may start from a minimum beside that path, and every method's highest free energy is on that same path, which needn't be the lowest by the other methods. These calculations missed their check against measurements. ωB97M-V's barriers are 13 kJ/mol (17%) off on average for molecules in water, and order 49 of 53 clearly different pairs rightly, but its differences are about as far off as the measured ones are large. Against films' etch rates it's 27 kJ/mol (30%) off for Si, Ge and their compounds, and 44 (54%) too low for metals' oxides. It orders only 24 of 35 clear pairs of films rightly, and wrongly makes nitride faster than silica in dilute HF, and Ge slower than Si in H₂O₂."], "members": [{"member": "Si(OH)₂–Si on an edge of a ten-atom cage cut from silicon and capped with H, as on a (100) face", "ωB97M-V": 57.5, "PBE0-D3(BJ)": 61.3, "r²SCAN-D4": 54.6, "LC-ωPBE-D3(BJ)": 78.9, "ωB97M-V in C-PCM": 71.0}, {"member": "Si(OH)₂–Ge on an edge of a ten-atom cage cut from silicon and capped with H, as on a (100) face, with Si elsewhere", "ωB97M-V": 52.4, "PBE0-D3(BJ)": 53.4, "r²SCAN-D4": 47.5, "LC-ωPBE-D3(BJ)": 59.1, "ωB97M-V in C-PCM": 63.1}, {"member": "Ge(OH)₂–Si on an edge of a ten-atom cage cut from silicon and capped with H, as on a (100) face, with Si elsewhere", "ωB97M-V": 128.7, "PBE0-D3(BJ)": 128.7, "r²SCAN-D4": 120.8, "LC-ωPBE-D3(BJ)": 149.4, "ωB97M-V in C-PCM": 133.9}, {"member": "Ge(OH)₂–Ge on an edge of a ten-atom cage cut from germanium and capped with H, as on a (100) face", "ωB97M-V": 122.1, "PBE0-D3(BJ)": 120.9, "r²SCAN-D4": 112.2, "LC-ωPBE-D3(BJ)": 148.0, "ωB97M-V in C-PCM": 127.9}], "agreement": {"margin": 4.0, "all methods": {"on_each_member's_sign": {"agree": 4, "disagree": 0}, "on_each_pair's_order": {"agree": 5, "disagree": 0, "too_close_to_tell": 1}}, "PBE0-D3(BJ) against ωB97M-V": {"on_each_member's_sign": {"agree": 4, "disagree": 0}, "on_each_pair's_order": {"agree": 6, "disagree": 0}, "mean_difference": 0.9, "mean_absolute_difference_as_percent_of_the_mean_size": 1.7, "mean_absolute_difference_in_changes_between_members_as_percent_of_their_mean_size": 5.5}, "r²SCAN-D4 against ωB97M-V": {"on_each_member's_sign": {"agree": 4, "disagree": 0}, "on_each_pair's_order": {"agree": 6, "disagree": 0}, "mean_difference": -6.4, "mean_absolute_difference_as_percent_of_the_mean_size": 7.1, "mean_absolute_difference_in_changes_between_members_as_percent_of_their_mean_size": 8.2}, "LC-ωPBE-D3(BJ) against ωB97M-V": {"on_each_member's_sign": {"agree": 4, "disagree": 0}, "on_each_pair's_order": {"agree": 5, "disagree": 0, "too_close_to_tell": 1}, "mean_difference": 18.7, "mean_absolute_difference_as_percent_of_the_mean_size": 20.7, "mean_absolute_difference_in_changes_between_members_as_percent_of_their_mean_size": 19.9}, "ωB97M-V in C-PCM against ωB97M-V": {"on_each_member's_sign": {"agree": 4, "disagree": 0}, "on_each_pair's_order": {"agree": 6, "disagree": 0}, "mean_difference": 8.8, "mean_absolute_difference_as_percent_of_the_mean_size": 9.8, "mean_absolute_difference_in_changes_between_members_as_percent_of_their_mean_size": 10.2}}}, {"quantity": "the free energy of the whole reaction with the neutral reagent, between separate molecules with no explicit water at 25 °C, in kJ/mol", "methods_and_checks": ["Each cluster is a free molecule, whose name gives the bond that breaks after a dash, or as atoms 1 and 2 of its SMILES, and one step's rate isn't a film's etch rate. The functionals' values are def2-TZVPD single points by PySCF 2.15.1, in SMD water unless another continuum is named, on B3LYP-D4's structures, which a learned potential proposed, and with B3LYP-D4's vibrations. Any CCSD(T) is Psi4 1.11's DLPNO, with MP2's correction to the basis limit and ωB97M-V's solvation. The separate reactants are the cluster alone, and the etchant with its waters, each at 1 mol/L but for water, which is pure.", "Against eight measured equilibria, ωB97M-V's net reactions are 28 kJ/mol (109%) too favourable for the four in which HF replaces a borate's OH, and 6 (47%) off on average for the rest.", "Against the NBS tables (Wagman et al., J. Phys. Chem. Ref. Data 11, Suppl. 2, 1982), ωB97M-V in SMD hydrates a lone HF 14 kJ/mol (43%) too weakly, and a water 4 kJ/mol (16%) too strongly, which by itself makes the side with HF too high."], "members": [{"member": "Si(OH)₂–Si on an edge of a ten-atom cage cut from silicon and capped with H, as on a (100) face", "ωB97M-V": -111.2, "PBE0-D3(BJ)": -87.9, "r²SCAN-D4": -109.1, "LC-ωPBE-D3(BJ)": -92.9, "CCSD(T)": -101.7, "ωB97M-V in C-PCM": -108.2}, {"member": "Si(OH)₂–Ge on an edge of a ten-atom cage cut from silicon and capped with H, as on a (100) face, with Si elsewhere", "ωB97M-V": -96.2, "PBE0-D3(BJ)": -77.3, "r²SCAN-D4": -97.2, "LC-ωPBE-D3(BJ)": -82.4, "ωB97M-V in C-PCM": -93.2}, {"member": "Ge(OH)₂–Si on an edge of a ten-atom cage cut from silicon and capped with H, as on a (100) face, with Si elsewhere", "ωB97M-V": -33.2, "PBE0-D3(BJ)": -14.4, "r²SCAN-D4": -30.5, "LC-ωPBE-D3(BJ)": -22.3, "ωB97M-V in C-PCM": -28.5}, {"member": "Ge(OH)₂–Ge on an edge of a ten-atom cage cut from germanium and capped with H, as on a (100) face", "ωB97M-V": -12.5, "PBE0-D3(BJ)": -0.1, "r²SCAN-D4": -14.6, "LC-ωPBE-D3(BJ)": -5.5, "ωB97M-V in C-PCM": -2.7}], "agreement": {"margin": 4.0, "all methods": {"on_each_member's_sign": {"agree": 3, "disagree": 0, "too_close_to_tell": 1}, "on_each_pair's_order": {"agree": 6, "disagree": 0}}, "PBE0-D3(BJ) against ωB97M-V": {"on_each_member's_sign": {"agree": 3, "disagree": 0, "too_close_to_tell": 1}, "on_each_pair's_order": {"agree": 6, "disagree": 0}, "mean_difference": 18.4, "mean_absolute_difference_as_percent_of_the_mean_size": 29.0, "mean_absolute_difference_in_changes_between_members_as_percent_of_their_mean_size": 9.1}, "r²SCAN-D4 against ωB97M-V": {"on_each_member's_sign": {"agree": 4, "disagree": 0}, "on_each_pair's_order": {"agree": 6, "disagree": 0}, "mean_difference": 0.425, "mean_absolute_difference_as_percent_of_the_mean_size": 3.1, "mean_absolute_difference_in_changes_between_members_as_percent_of_their_mean_size": 4.9}, "LC-ωPBE-D3(BJ) against ωB97M-V": {"on_each_member's_sign": {"agree": 4, "disagree": 0}, "on_each_pair's_order": {"agree": 6, "disagree": 0}, "mean_difference": 12.5, "mean_absolute_difference_as_percent_of_the_mean_size": 19.8, "mean_absolute_difference_in_changes_between_members_as_percent_of_their_mean_size": 10.2}, "ωB97M-V in C-PCM against ωB97M-V": {"on_each_member's_sign": {"agree": 3, "disagree": 0, "too_close_to_tell": 1}, "on_each_pair's_order": {"agree": 6, "disagree": 0}, "mean_difference": 5.13, "mean_absolute_difference_as_percent_of_the_mean_size": 8.1, "mean_absolute_difference_in_changes_between_members_as_percent_of_their_mean_size": 6.2}}}]}